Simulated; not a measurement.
{"step": "SiH2* → SiH* + H*", "face": "C54-TiSi₂(131)", "about": "Part of a network of reactions for the thermal atomic layer deposition of TiSi2 on itself. The slab was cut from the crystal at rev-vdW-DF2's lattice (a = 4.805, b = 8.267, c = 8.541 Å), and is 7.5 Å thick, with its lowest 50% of atoms held and Si and Ti outermost. In rev-vdW-DF2 its surface energy is 10% above that of the lowest face that was tried, (111), at chemical potentials midway between those of the film's equilibria with its two neighbouring solids. In rev-vdW-DF2's tests of this slab with Cl, CO and an adatom, a finer k-mesh than the energies' moved an energy of adsorption by up to 0.01 eV (0.8%), a wider cell (where the site was the same) by 0.008 eV (0.5%), and more held layers by 0.01 eV (0.7%), where the percentages are of those energies' mean size. By rev-vdW-DF2's static energies this ending would take up more Si even at the film's Si-poor limit, so a lone fragment here binds to a face that would probably be partly covered. The film is taken to be this form of the crystal, though it may grow in another, or be amorphous.", "method": "Plane-wave PAW DFT in our DFT code. rev-vdW-DF2 made the structures and vibrations, from starts that learned potentials proposed, and r²SCAN+rVV10, optB88-vdW and RPBE are single points on those structures. optB88-vdW is close kin to rev-vdW-DF2, so their agreement shows little, and RPBE has no dispersion, so it binds large fragments too weakly. A star marks what is adsorbed. Each fragment is alone in its cell on a clean face, where a film that grows is crowded and rough. Energies are electronic, with no zero-point energy unless they say so. The slab is Ti24Si48, with its lowest 36 atoms held, in a cell of 1.11 nm² by 22.5 Å, with a dipole correction. Its k-mesh is 2×2 shifted for structures and 3×3 shifted for energies, which are extrapolated from a Gaussian smearing of 0.2 eV. Each energy had a search for lower electronic states. rev-vdW-DF2's also tested for a magnet, and the other methods have spin only where it found one. Wavenumbers are with the slab held still, so by the reduced mass the stretch of a bond to one of its atoms is too low, by up to about half where that atom is much the lighter. Reactants and products are each at their lowest found, and apart, from runs that aren't among those timed here. Atoms count as bonded within 1.22 times the sum of their covalent radii plus 0.1 Å, and hollows of different stacking aren't told apart.", "search": "The learned potential PET-MAD began 18 scans and 40 guesses with the bonds half made, and refined the lowest, which it also tried at 24 other places. Another learned potential climbed from 32 copies of the lowest tops. DFT tried 3 of the lowest paths, and a lower one may exist. Moves between sites and conformers are taken to be faster than the step. One calculator jumped between all these structures, which is the likely cause of any warning on its trajectory's energy.", "known_errors": ["Against 15 barriers of small molecules on Ru, Rh, Ir and NiAl, derived from measurements (three are those of functionals that match molecular beams, one of them RPBE), the mean absolute error was 0.41 eV (46% of the mean size) in rev-vdW-DF2, 0.50 (55%) in r²SCAN+rVV10, 0.35 (39%) in optB88-vdW and 0.16 (18%) in RPBE. On average rev-vdW-DF2 put the 7 from the gas 0.56 eV (77%) too low, the 5 splittings on the surface 0.29 eV (31%) too low and the 3 recombinations 0.28 eV (22%) too high. In rev-vdW-DF2, 29 differences between them of over 0.2 eV (0.87 on average) were 58% off, and 86% had the right sign. So rev-vdW-DF2 missed our pass mark (0.2 eV and 25%, with differences under 50% off and 85% right in sign). RPBE met it. Trends between faces are barely tested. No measured case had a halogen, a precursor or a large ligand, or was on Mo or a silicide.", "A random 162 steps were searched again on PET-MAD alone, about three times as hard and from another seed. In rev-vdW-DF2 its top was over 0.1 eV lower (about 14% of a typical barrier) in 24, and that much higher in 11. Only 10 of the lower ones were converged saddles that lead to the products, and those were at most 0.5 eV lower.", "As a test of the program alone, VASP made r²SCAN+rVV10 single points on the same structures for 1099 steps of smaller fragments without spin. Its barriers differed from our DFT code's by a mean 0.004 eV (0.6% of their mean size), and by at most 0.03."], "outcome": "The top is a saddle that was converged on DFT's forces, with a negative curvature along its mode. DFT relaxations from its two sides gave the structures before and after it. Those could stop at 0.05 eV/Å, so either may be a shelf and no true minimum.", "top_above_the_reactants_eV": {"rev-vdW-DF2": 0.31, "r²SCAN+rVV10": 0.35, "optB88-vdW": 0.34, "RPBE": 0.32, "range": "0.04 eV, 12% of their mean size (0.04 eV without RPBE)"}, "reaction_energy_eV": {"rev-vdW-DF2": 0.02, "r²SCAN+rVV10": 0.13, "optB88-vdW": 0.03, "RPBE": 0.09, "range": "0.11 eV, of values near zero (0.11 eV without RPBE)", "signs": "too near zero to tell"}, "rates": {"about": "By transition-state theory, at kT/h over the highest in free energy of the top and the two sides, with no tunnelling, diffusion or count of equivalent paths. Where two fragments meet, a constant is per site, and is to be multiplied by both coverages. The adsorbate's atoms vibrate harmonically on a rigid slab, with imaginary modes and those under 50 cm⁻¹ raised to that, which understates the entropy of what is loosely bound.", "°C": [200, 300, 400], "forward": {"rev-vdW-DF2_zero_point_change_to_the_top_eV": -0.08, "rev-vdW-DF2_prefactor_over_the_top_at_300_°C_per_s": "1.2e+13", "log10_rate_constant_per_s": {"rev-vdW-DF2": [10.5, 11.0, 11.4], "r²SCAN+rVV10": [10.1, 10.7, 11.1], "optB88-vdW": [10.2, 10.7, 11.2], "RPBE": [10.4, 10.9, 11.3], "range": [0.4, 0.3, 0.3], "range_without_RPBE": [0.4, 0.3, 0.3]}}, "backward": {"rev-vdW-DF2_zero_point_change_to_the_top_eV": -0.03, "rev-vdW-DF2_prefactor_over_the_top_at_300_°C_per_s": "1.2e+13", "log10_rate_constant_per_s": {"rev-vdW-DF2": [10.2, 10.8, 11.2], "r²SCAN+rVV10": [11.0, 11.4, 11.7], "optB88-vdW": [10.0, 10.6, 11.0], "RPBE": [10.8, 11.2, 11.6], "range": [1.0, 0.8, 0.7], "range_without_RPBE": [1.0, 0.8, 0.7]}}}, "in_rev-vdW-DF2": {"apart": {"SiH2*": "Si to 3 Si and 2 Ti; H to 1 Ti", "H*": "H to 2 Ti", "SiH*": "Si to 3 Si and 2 Ti; H to 1 Ti"}, "along_the_path": {"before": {"eV_against_the_top_on_the_structures_mesh": -0.32, "parting_Si1–H3_Å": 1.67, "bonded": "Si to 3 Si and 2 Ti; H to 1 Ti"}, "top": {"eV_against_the_top_on_the_structures_mesh": 0.0, "parting_Si1–H3_Å": 2.15, "bonded": "Si to 3 Si and 2 Ti; H to 1 Ti"}, "after": {"eV_against_the_top_on_the_structures_mesh": -0.25, "parting_Si1–H3_Å": 2.83, "bonded": "Si to 3 Si and 2 Ti; H to 2 Ti"}}, "at_the_top": {"bonds_to_the_slab_Å": {"Si1–Si(s)": [2.36, 2.39, 2.56], "Si1–Ti(s)": [2.71, 2.86], "H3–Ti(s)": [1.83]}, "own_bonds_Å": {"Si1–H2": 1.5}, "bader_charge_e": -0.61, "bader_charges_e": {"Si1": 0.44, "H2": -0.61, "H3": -0.45}, "work_function_eV": {"clean": 4.38, "with_it": 4.47}, "d_band_centre_of_the_bonded_atoms_when_clean_eV": 0.95, "largest_move_of_a_slab_atom_Å": 0.24, "wavenumbers_cm-1": "604i 185 263 284 425 525 553 1343 2084", "structure_Å": "Si1 0.00 0.00 1.07; H2 -0.20 -0.21 2.54; H3 2.08 -0.54 1.18; Si(s) 0.87 -1.19 -0.82; Si(s) -1.99 0.12 -0.55; Si(s) -0.29 2.10 0.03; Ti(s) 2.34 0.80 -0.05; Ti(s) -1.29 -2.27 -0.09"}}, "run_times": ["a search for a fragment's poses with the learned potential PET-MAD (75 atoms): 155 s on 16 vCPUs (AMD EPYC).", "a search for a step's saddles with the learned potential PET-MAD (75 atoms): 302 s on 16 vCPUs (AMD EPYC).", "rev-vdW-DF2 search for a saddle and its ends in our DFT code, with the learned potential PET-MAD choosing the steps (75 atoms): 682 s on 16 vCPUs (Intel Xeon).", "rev-vdW-DF2 relaxation of a slab in our DFT code (72 atoms): 31 s on 16 vCPUs (AMD EPYC).", "rev-vdW-DF2 single point on a slab in our DFT code, with a search for lower electronic states, 3 runs (72 to 75 atoms): 17 to 265 s each on 16 vCPUs (AMD EPYC, Intel Xeon).", "r²SCAN+rVV10 single point on a slab in our DFT code, with a search for lower electronic states, 2 runs (72 to 75 atoms): 91 to 97 s each on 16 vCPUs (AMD EPYC).", "optB88-vdW single point on a slab in our DFT code, with a search for lower electronic states, 2 runs (72 to 75 atoms): 25 to 41 s each on 16 vCPUs (AMD EPYC).", "RPBE single point on a slab in our DFT code, with a search for lower electronic states, 2 runs (72 to 75 atoms): 31 to 38 s each on 16 vCPUs (AMD EPYC, Intel Xeon).", "searches for saddles and their ends with a learned potential, and not DFT (75 atoms): 20 s on one shared H100.", "rev-vdW-DF2 force constants of an adsorbate by finite differences in our DFT code (75 atoms): 162 s on 16 vCPUs (AMD EPYC)."]}